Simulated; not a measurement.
{"formula": "SiC", "space_group": "P6_3mc", "property": "point defect", "of": {"defect": "N on C's site", "site": ["C", "2b", "1/3", "2/3", 0.4381]}, "method": {"name": "DD-RSH-CAM supercell at one k-point, with the atoms relaxed from where r²SCAN left them after a search in PBEsol, and corrected for its size, with r²SCAN's changes of energy in a larger supercell of 184 atoms", "program": "VASP 6.6.1, with our DFT code for the band gap and the permittivities, and pydefect 0.10.1 for the correction", "known_error": "Seventeen donors' levels were 0.19 eV from measured ones on average, but the six deeper than 0.1 eV were 0.4 off and the worst 1.7; those tests had no larger supercell and no relaxation in the hybrid."}, "notes": ["A DX centre isn't ruled out, since the search has missed that deep state of charge −1 in other such donors. Only the nearest neighbours are listed, so longer bonds may be left out. An element's sites are numbered in the order in which the structure lists them.", "A shallow level's depth isn't the hybrid's own, since the model takes its mass and permittivity from the study in r²SCAN.", "The remaining notes are on the crystal's structure and ground state.", "A crystal with this formula and space group has been made, but this one began from another, predicted structure, and needn't have the same arrangement of atoms.", "The gap in r²SCAN is typically 20 to 30% too narrow, by our tests."], "caution": "Some of these results are doubtful; see the notes after them.", "values": {"host_band_gap_eV": 3.36, "stable_charges": [1, 0], "further_charges_may_be_stable": true, "transition_levels": [{"charges": "+1/0", "above_valence_band_eV": 3.31, "below_conduction_band_eV": 0.05, "kind": "shallow donor"}]}, "measured": ["Measured on SiC (4H, P63mc): defect level below the conduction band 100 meV (for N, donor, level D2).", "Measured on SiC (4H, P63mc): defect level below the conduction band 40 meV (single crystal, for N, donor, hexagonal site, Nd 1.9e17 cm-3, photoconductivity onset).", "Measured on SiC (4H, P63mc): defect level below the conduction band 0.124 eV (for N, donor).", "Measured on SiC (4H, P63mc): defect level below the conduction band 0.052 eV (for N, donor).", "Measured on SiC (4H, P63mc): defect level below the conduction band 100 meV (for N, donor)."], "structure": {"cell": {"a": 3.078, "c": 10.076}, "sites": [["Si", "2a", 0, 0, 0], ["Si", "2b", "1/3", "2/3", 0.2501], ["C", "2a", 0, 0, 0.1874], ["C", "2b", "1/3", "2/3", 0.4381]], "relaxed_in": "r²SCAN", "starting_structure": "a calculated one from the Alexandria database"}, "ground_state": {"method": "r²SCAN", "program": "our DFT code", "energy_above_hull_meV_per_atom": 0, "magnetic_order": "none"}, "notes_on_the_results": {"notes": ["Charges from +1 to −1 were calculated, in a supercell of 96 atoms whose images lie 10.1 Å apart. There, at one mean-value k-point, away from Γ, VASP relaxed 19 defect structures with PBEsol, and then, with r²SCAN, the best at each charge that the defect held. A relaxation stops, often at its first step in the second functional, once it is predicted to gain under 4 meV more in the first or 8 meV in the second, and that gain is counted. One that runs out of steps may have up to 50 meV left. The size correction (after Kumagai and Oba) uses a static permittivity of 9.8 to 10.4 by axis. Each of two sites of C had its own search through the charges. The numbers here are for the site C2, on which the defect costs least in r²SCAN, to within 0.05 eV, at a charge of +1.", "VASP then relaxed the perfect cell and three of the defect's structures in DD-RSH-CAM, on the same lattice. The perfect cell's atoms hardly moved. The valence-band top is the perfect cell's highest level, moved by r²SCAN's step from its k-point to the true top, and the gap of 3.4 eV is DD-RSH-CAM's by our DFT code. DD-RSH-CAM's share of exact exchange falls from 100% at short range to 15% at long range, which is the inverse of the crystal's electronic permittivity, and is half way between at 0.3 Å.", "With r²SCAN, VASP also relaxed the states that are stable or nearly so in a larger supercell, of 184 atoms whose images lie 13.0 Å apart, and corrected them likewise. That changed their energies by −0.02 eV at +1. DD-RSH-CAM wasn't run in that cell, and its energies at those charges are given the same changes.", "As the Fermi level rises through the gap, the defect's charge goes from +1 to 0. (+1/0) is shallow: no deeper state of its electron was found, and a hydrogen-like model with a calculated band mass of 0.35 free-electron masses binds it by roughly 0.049 eV. No negative state was found to be stable in the gap (though the crossing (+1/−1) lies only 0.15 eV inside the conduction band).", "Counting from the valence-band top, the study from r²SCAN's energies, in HSE06's gap of 3.1 eV, has (+1/0) shallow, about 0.049 eV from the conduction-band bottom by a hydrogen-like model.", "At a charge of +1, it has 4 Si at 1.91 Å, where C had 4 Si at 1.89 Å.", "At a charge of −1 it can rearrange, but the best such structure that was found misses being stable by 0.35 eV where it comes nearest: it has 3 Si at 1.80 Å, where C had 4 Si at 1.89 Å.", "In DD-RSH-CAM some of the charge is in a band at a charge of 0, so that state is left out.", "The defect's own relaxation in DD-RSH-CAM gained 0.00 eV at +1 and 0.03 eV at −1.", "The levels on the other site are only for information, and are from r²SCAN's energies in the first supercell, counted from HSE06's valence-band top. On C1 it costs 0.06 eV more in mid-gap, and has (+1/0) shallow, about 0.049 eV from the conduction-band bottom by a hydrogen-like model.", "These further numbers aren't settled. A state at a charge of 0 isn't counted, since some of the charge is in a band. If it is counted, then by DD-RSH-CAM's own states, at +1, 0 and −1, (+1/0) lies 0.12 eV below the conduction-band bottom. The energy of so spread an electron depends on the cell. At its one k-point, the perfect crystal's lowest empty level lies 0.46 eV above the conduction-band bottom, and the electron gains up to 0.27 eV by exchange with itself.", "The remaining notes are on the crystal's structure and ground state.", "Another structure of this formula is level with the crystal within the error of its estimate. The estimate rests on a stored DFT result in VASP's r²SCAN, shifted by a fit to the scale of our DFT code's r²SCAN. Only the shift depends on a structure that a learned potential relaxed."]}, "run_times": {"this_property": ["Our DFT code, r²SCAN DFPT permittivity and Born charges with their ground state (8 atoms, 192 k-points, 192-point k-mesh for the density and further k-points of its own for the field's response): 10 s on 4 vCPUs (AMD EPYC).", "Our DFT code, RPA@r²SCAN dielectric matrix at one q-point with its ground state (8 atoms, 9 k-points, 742 empty bands, 150 eV screening cutoff): 9 s on 4 vCPUs (AMD EPYC).", "Our DFT code, DD-RSH-CAM single point (8 atoms, 192 k-points): 10 s on 16 vCPUs (AMD EPYC).", "Our DFT code, DD-RSH-CAM's screened stand-in single point with band energies (8 atoms, 192 k-points, bands at 2 k-points): 21 s on 16 vCPUs (AMD EPYC).", "Our DFT code, r²SCAN single point (8 atoms, 192 k-points): 10 s on 4 vCPUs (Intel Xeon).", "Our DFT code, HSE06 single point with band energies (8 atoms, 192 k-points, bands at 2 k-points): 10 s on 16 vCPUs (Intel Xeon).", "Our DFT code, r²SCAN single point with band energies (8 atoms, 300 k-points, bands at 4 k-points): 7 s on 4 vCPUs (Intel Xeon).", "Our DFT code, r²SCAN DFPT Γ-point phonons, permittivity and Born charges with their ground state (8 atoms, 192 k-points, 192-point k-mesh for the density and further k-points of its own for the field's response): 13 s on 16 vCPUs (Intel Xeon).", "pydefect, finite-size charge corrections, 20 runs: 2 to 4 s each on 4 vCPUs, summing to 49 s.", "Its runs, timed or not, include those on the perfect crystal, and the semilocal search for the defect's structures."]}}